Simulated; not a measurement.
{"series": "Capture at the levels of N_O in α-Al₂O₃", "what_changes": "the charge", "about": "These values are gathered from the members' own records, and the series may have further members that aren't given here. A pair of members is compared in the methods that have both. The methods disagree on it if two put it in opposite orders, each by more than any stated margin, and it's otherwise too close to tell if one is within that margin. Signs are counted likewise. A percentage is null where the mean size is within the margin. Agreement between methods doesn't show that they're right.", "quantities": [{"quantity": "the level above the valence band, in eV", "methods_and_checks": ["DFT, in supercells of 120 to 224 sites, with the screened hybrid HSE06, r²SCAN with 1/ε∞ of exact exchange (DD-r²SCAN), the middle-range hybrid HISS and plain r²SCAN. Each has its own band edges and its own curves, along the line between the two charges' minima. A small v is a vacancy. HSE06's levels passed their lab check, missing 55 measured ones, mostly in Si, Ge and GaN, by 0.13 eV on average (10% of the gap), while HISS's and r²SCAN's failed it. HSE06's differences within a host missed by 0.14 eV, nearly their own mean size, its only three in oxides were about 0.4 eV too shallow, and no gate oxide or silicon nitride was checked."], "members": [{"member": "(+4/+3)", "note": "Its own record has further notes. In N_O(+4), N has left its site. In N_O(+3), N has left its site. It's outside the gap in r²SCAN.", "HSE06": 0.21, "DD-r²SCAN": 1.28, "HISS": 0.8, "r²SCAN": -0.6}, {"member": "(+3/+2)", "note": "Its own record has further notes. In N_O(+3), N has left its site. It's outside the gap in r²SCAN.", "HSE06": 0.99, "DD-r²SCAN": 1.81, "HISS": 1.54, "r²SCAN": -0.06}, {"member": "(+2/+1)", "note": "Its own record has further notes.", "HSE06": 1.12, "DD-r²SCAN": 2.23, "HISS": 1.76}, {"member": "(+1/0)", "note": "Its own record has further notes.", "HSE06": 1.27, "DD-r²SCAN": 2.03, "HISS": 1.73, "r²SCAN": 0.31}, {"member": "(0/-1)", "HSE06": 2.93, "DD-r²SCAN": 4.12, "HISS": 3.62, "r²SCAN": 2.22}]}, {"quantity": "the mean of the two charges' relaxation energies, in eV", "methods_and_checks": ["DFT, in supercells of 120 to 224 sites, with the screened hybrid HSE06, r²SCAN with 1/ε∞ of exact exchange (DD-r²SCAN), the middle-range hybrid HISS and plain r²SCAN. Each has its own band edges and its own curves, along the line between the two charges' minima. A small v is a vacancy. These missed their lab check: 20 in HSE06, mostly in GaN, were too large by 0.17 eV on average (53% of their mean), as an offset and not a factor, though changes within a host were good to 28%."], "members": [{"member": "(+4/+3)", "note": "Its own record has further notes. In N_O(+4), N has left its site. In N_O(+3), N has left its site. HSE06's and r²SCAN's rest on an extended curve.", "HSE06": 1.76, "DD-r²SCAN": 1.95, "HISS": 1.95, "r²SCAN": 1.53}, {"member": "(+3/+2)", "note": "Its own record has further notes. In N_O(+3), N has left its site. r²SCAN's rests on an extended curve.", "HSE06": 3.81, "DD-r²SCAN": 4.24, "HISS": 4.36, "r²SCAN": 3.29}, {"member": "(+2/+1)", "note": "Its own record has further notes. r²SCAN's rests on an extended curve.", "HSE06": 1.72, "DD-r²SCAN": 1.93, "HISS": 1.92, "r²SCAN": 1.62}, {"member": "(+1/0)", "note": "Its own record has further notes.", "HSE06": 3.47, "DD-r²SCAN": 3.82, "HISS": 3.99, "r²SCAN": 2.84}, {"member": "(0/-1)", "HSE06": 1.49, "DD-r²SCAN": 1.6, "HISS": 1.61, "r²SCAN": 1.43}], "agreement": {"margin": 0.03, "all methods": {"on_each_member's_sign": {"agree": 5, "disagree": 0}, "on_each_pair's_order": {"agree": 9}}, "DD-r²SCAN against HSE06": {"on_each_member's_sign": {"agree": 5, "disagree": 0}, "on_each_pair's_order": {"agree": 9, "disagree": 0}, "mean_difference": 0.258, "mean_absolute_difference_as_percent_of_the_mean_size": 10.5, "mean_absolute_difference_in_changes_between_members_as_percent_of_their_mean_size": 12.5}, "HISS against HSE06": {"on_each_member's_sign": {"agree": 5, "disagree": 0}, "on_each_pair's_order": {"agree": 9, "disagree": 0}, "mean_difference": 0.316, "mean_absolute_difference_as_percent_of_the_mean_size": 12.9, "mean_absolute_difference_in_changes_between_members_as_percent_of_their_mean_size": 18.6}, "r²SCAN against HSE06": {"on_each_member's_sign": {"agree": 5, "disagree": 0}, "on_each_pair's_order": {"agree": 9}, "mean_difference": -0.308, "mean_absolute_difference_as_percent_of_the_mean_size": 12.6, "mean_absolute_difference_in_changes_between_members_as_percent_of_their_mean_size": 24.4}}}, {"quantity": "the classical barrier to capturing an electron, in eV, where the level is in the gap and the curves give one under 2.5", "methods_and_checks": ["DFT, in supercells of 120 to 224 sites, with the screened hybrid HSE06, r²SCAN with 1/ε∞ of exact exchange (DD-r²SCAN), the middle-range hybrid HISS and plain r²SCAN. Each has its own band edges and its own curves, along the line between the two charges' minima. A small v is a vacancy. These missed their lab check: half of 16 in HSE06 were 0.12 to 2.3 eV where the measured activation energy is under 0.09, so a high one doesn't show that the real capture is slow."], "members": [{"member": "(+4/+3)", "note": "Its own record has further notes. In N_O(+4), N has left its site. In N_O(+3), N has left its site. HSE06's is over 2.5."}, {"member": "(+3/+2)", "note": "Its own record has further notes. In N_O(+3), N has left its site. HSE06's, DD-r²SCAN's and HISS's rest on an extended curve."}, {"member": "(+2/+1)", "note": "Its own record has further notes. HSE06's is over 2.5."}, {"member": "(+1/0)", "note": "Its own record has further notes. HSE06's, DD-r²SCAN's and HISS's rest on an extended curve."}, {"member": "(0/-1)"}]}, {"quantity": "the classical barrier to capturing a hole, in eV, where the level is in the gap and the curves give one under 2.5", "methods_and_checks": ["DFT, in supercells of 120 to 224 sites, with the screened hybrid HSE06, r²SCAN with 1/ε∞ of exact exchange (DD-r²SCAN), the middle-range hybrid HISS and plain r²SCAN. Each has its own band edges and its own curves, along the line between the two charges' minima. A small v is a vacancy. These missed their lab check: half of 16 in HSE06 were 0.12 to 2.3 eV where the measured activation energy is under 0.09, so a high one doesn't show that the real capture is slow."], "members": [{"member": "(+4/+3)", "note": "Its own record has further notes. In N_O(+4), N has left its site. In N_O(+3), N has left its site.", "DD-r²SCAN": 0.06}, {"member": "(+3/+2)", "note": "Its own record has further notes. In N_O(+3), N has left its site."}, {"member": "(+2/+1)", "note": "Its own record has further notes. DD-r²SCAN's and r²SCAN's rest on an extended curve.", "HSE06": 0.05, "DD-r²SCAN": 0.02, "HISS": 0.0}, {"member": "(+1/0)", "note": "Its own record has further notes.", "DD-r²SCAN": 0.01}, {"member": "(0/-1)", "note": "HSE06's, DD-r²SCAN's and r²SCAN's rest on an extended curve."}]}]}